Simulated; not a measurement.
{"series": "Loss of X from AgX as a radical, in the gas", "what_changes": "the ligand X", "about": "These values are gathered from the members' own records, and the series may have further members that aren't given here. A pair of members is compared in the methods that have both. The methods disagree on it if two put it in opposite orders, each by more than any stated margin, and it's otherwise too close to tell if one is within that margin. Signs are counted likewise. A percentage is null where the mean size is within the margin. Agreement between methods doesn't show that they're right.", "quantities": [{"quantity": "the reaction's enthalpy at 298 K, in kJ/mol", "methods_and_checks": ["Single points, in Gaussian bases, on PBE0-D3(BJ) structures, with shared vibrational and spin–orbit terms. CCSD(T) is in a triple-zeta basis, with MP2's correction to quadruple zeta. A member may never have been made. The check that follows covers only the members that are marked as within it. On 30 measured transition metals' bond enthalpies (nearly all to F, Cl or methyl, and none of them to Zr or Hf), ωB97M-V is off by a mean of 18 kJ/mol (4.8%), and passes the marks that were set beforehand."], "members": [{"member": "AgCp (X = Cp)", "ωB97M-V": 152.2, "PBE0-D3(BJ)": 143.7, "r²SCAN-D4": 147.5, "ωB97M(2)": 153.7, "CCSD(T)": 155.6}, {"member": "Ag(MeCp) (X = MeCp, methylcyclopentadienyl)", "ωB97M-V": 138.9, "PBE0-D3(BJ)": 132.1, "r²SCAN-D4": 136.3, "ωB97M(2)": 142.4, "CCSD(T)": 146.8}, {"member": "Ag(EtCp) (X = EtCp, ethylcyclopentadienyl)", "ωB97M-V": 139.4, "PBE0-D3(BJ)": 132.0, "r²SCAN-D4": 136.0, "ωB97M(2)": 143.2, "CCSD(T)": 147.5}, {"member": "Ag(iPrCp) (X = iPrCp, isopropylcyclopentadienyl)", "ωB97M-V": 140.8, "PBE0-D3(BJ)": 133.5, "r²SCAN-D4": 137.9, "ωB97M(2)": 144.2, "CCSD(T)": 148.5}, {"member": "Ag(C5Me5) (X = C5Me5, pentamethylcyclopentadienyl)", "ωB97M-V": 109.5, "PBE0-D3(BJ)": 101.8, "r²SCAN-D4": 108.9, "ωB97M(2)": 117.7, "CCSD(T)": 128.2}, {"member": "Ag(allyl) (X = allyl, allyl)", "note": "The DFT code warned of allyl in CCSD(T) (reference not lowest), so that method's value is less sure.", "ωB97M-V": 124.0, "PBE0-D3(BJ)": 114.2, "r²SCAN-D4": 115.7, "ωB97M(2)": 125.3, "CCSD(T)": 129.9}, {"member": "AgH (X = H)", "ωB97M-V": 234.6, "PBE0-D3(BJ)": 214.6, "r²SCAN-D4": 231.3, "ωB97M(2)": 224.3, "CCSD(T)": 229.2}, {"member": "AgMe (X = Me)", "note": "It's within the check. ωB97M-V is 39% from this reaction's measured enthalpy, which is 134 kJ/mol by the data of Luo, Bond Dissociation Energies, CRC Handbook of Chemistry and Physics (2010), Tables 2 to 4. Either may be at fault.", "ωB97M-V": 186.8, "PBE0-D3(BJ)": 173.8, "r²SCAN-D4": 174.5, "ωB97M(2)": 184.0, "CCSD(T)": 185.7}, {"member": "AgEt (X = Et)", "note": "It's within the check.", "ωB97M-V": 161.3, "PBE0-D3(BJ)": 149.7, "r²SCAN-D4": 152.9, "ωB97M(2)": 162.5, "CCSD(T)": 168.4}, {"member": "AgCl (X = Cl)", "note": "It's within the check.", "ωB97M-V": 326.7, "PBE0-D3(BJ)": 305.4, "r²SCAN-D4": 313.1, "ωB97M(2)": 310.5, "CCSD(T)": 303.4}, {"member": "AgBr (X = Br)", "note": "It's within the check.", "ωB97M-V": 279.6, "PBE0-D3(BJ)": 269.3, "r²SCAN-D4": 276.6, "ωB97M(2)": 276.2, "CCSD(T)": 270.0}, {"member": "AgI (X = I)", "note": "It's within the check.", "ωB97M-V": 236.2, "PBE0-D3(BJ)": 230.3, "r²SCAN-D4": 233.5, "ωB97M(2)": 237.4, "CCSD(T)": 231.0}, {"member": "Ag(NH2) (X = NH2, amido)", "ωB97M-V": 188.2, "PBE0-D3(BJ)": 170.3, "r²SCAN-D4": 176.7, "ωB97M(2)": 185.3, "CCSD(T)": 183.8}, {"member": "Ag(NMe2) (X = NMe2, dimethylamido)", "ωB97M-V": 116.8, "PBE0-D3(BJ)": 101.5, "r²SCAN-D4": 110.0, "ωB97M(2)": 119.4, "CCSD(T)": 125.2}, {"member": "Ag(NEtMe) (X = NEtMe, ethylmethylamido)", "ωB97M-V": 122.7, "PBE0-D3(BJ)": 107.4, "r²SCAN-D4": 116.7, "ωB97M(2)": 125.8, "CCSD(T)": 132.1}, {"member": "Ag(NEt2) (X = NEt2, diethylamido)", "ωB97M-V": 129.3, "PBE0-D3(BJ)": 113.9, "r²SCAN-D4": 124.1, "ωB97M(2)": 132.8, "CCSD(T)": 139.5}, {"member": "Ag(OH) (X = OH, hydroxo)", "ωB97M-V": 243.2, "PBE0-D3(BJ)": 218.0, "r²SCAN-D4": 230.6, "ωB97M(2)": 238.2, "CCSD(T)": 234.1}, {"member": "Ag(OMe) (X = OMe, methoxo)", "ωB97M-V": 175.5, "PBE0-D3(BJ)": 150.8, "r²SCAN-D4": 161.9, "ωB97M(2)": 173.7, "CCSD(T)": 176.0}, {"member": "Ag(OEt) (X = OEt, ethoxo)", "ωB97M-V": 182.3, "PBE0-D3(BJ)": 157.9, "r²SCAN-D4": 170.2, "ωB97M(2)": 181.8, "CCSD(T)": 185.5}, {"member": "Ag(OtBu) (X = OtBu, tert-butoxo)", "ωB97M-V": 195.4, "PBE0-D3(BJ)": 170.4, "r²SCAN-D4": 183.2, "ωB97M(2)": 195.2, "CCSD(T)": 199.3}, {"member": "Ag(acac) (X = acac, acetylacetonato)", "ωB97M-V": 245.4, "PBE0-D3(BJ)": 219.8, "r²SCAN-D4": 228.4, "ωB97M(2)": 240.6, "CCSD(T)": 233.9}, {"member": "Ag(tfac) (X = tfac, trifluoroacetylacetonato)", "ωB97M-V": 265.5, "PBE0-D3(BJ)": 239.4, "r²SCAN-D4": 247.8, "ωB97M(2)": 259.8, "CCSD(T)": 253.7}, {"member": "Ag(hfac) (X = hfac, hexafluoroacetylacetonato)", "ωB97M-V": 295.6, "PBE0-D3(BJ)": 270.4, "r²SCAN-D4": 277.7, "ωB97M(2)": 288.6, "CCSD(T)": 282.4}, {"member": "Ag(thd) (X = thd, 2,2,6,6-tetramethyl-3,5-heptanedionato)", "ωB97M-V": 250.7, "PBE0-D3(BJ)": 223.9, "r²SCAN-D4": 231.4, "ωB97M(2)": 246.7, "CCSD(T)": 242.2}, {"member": "Ag(acnac) (X = acnac, 4-methylamino-3-penten-2-onato)", "ωB97M-V": 226.6, "PBE0-D3(BJ)": 202.5, "r²SCAN-D4": 209.6, "ωB97M(2)": 228.2, "CCSD(T)": 223.0}, {"member": "Ag(nacnac) (X = nacnac, N,N'-dimethyl-2,4-pentanediiminato)", "ωB97M-V": 219.3, "PBE0-D3(BJ)": 199.6, "r²SCAN-D4": 205.5, "ωB97M(2)": 227.2, "CCSD(T)": 222.1}, {"member": "Ag(Me-amd) (X = Me-amd, N,N'-dimethylacetamidinato)", "note": "The DFT code warned of Me-amd in CCSD(T) (reference not lowest), so that method's value is less sure.", "ωB97M-V": 198.4, "PBE0-D3(BJ)": 171.8, "r²SCAN-D4": 175.0, "ωB97M(2)": 198.1, "CCSD(T)": 195.2}, {"member": "Ag(iPr-fmd) (X = iPr-fmd, N,N'-diisopropylformamidinato)", "ωB97M-V": 213.2, "PBE0-D3(BJ)": 186.9, "r²SCAN-D4": 189.2, "ωB97M(2)": 212.4, "CCSD(T)": 209.6}, {"member": "Ag(iPr-amd) (X = iPr-amd, N,N'-diisopropylacetamidinato)", "ωB97M-V": 208.4, "PBE0-D3(BJ)": 183.1, "r²SCAN-D4": 186.4, "ωB97M(2)": 208.5, "CCSD(T)": 206.7}, {"member": "Ag(guan) (X = guan, N,N'-diisopropyl-2-dimethylamidoguanidinato)", "note": "The DFT code warned of guan in CCSD(T) (reference not lowest), so that method's value is less sure.", "ωB97M-V": 201.3, "PBE0-D3(BJ)": 173.7, "r²SCAN-D4": 176.6, "ωB97M(2)": 199.9, "CCSD(T)": 199.0}, {"member": "Ag(dmae) (X = dmae, 2-dimethylaminoethoxo)", "ωB97M-V": 223.5, "PBE0-D3(BJ)": 184.6, "r²SCAN-D4": 184.2, "ωB97M(2)": 223.6, "CCSD(T)": 230.9}, {"member": "Ag(dmap) (X = dmap, 1-dimethylamino-2-propoxo)", "ωB97M-V": 225.6, "PBE0-D3(BJ)": 186.9, "r²SCAN-D4": 186.4, "ωB97M(2)": 226.6, "CCSD(T)": 234.6}, {"member": "Ag(dmamp) (X = dmamp, 1-dimethylamino-2-methyl-2-propoxo)", "note": "The DFT code warned of dmamp in CCSD(T) (large singles), so that method's value is less sure.", "ωB97M-V": 226.4, "PBE0-D3(BJ)": 187.0, "r²SCAN-D4": 187.6, "ωB97M(2)": 228.4, "CCSD(T)": 237.7}, {"member": "Ag(mmp) (X = mmp, 1-methoxy-2-methyl-2-propoxo)", "ωB97M-V": 216.0, "PBE0-D3(BJ)": 182.0, "r²SCAN-D4": 188.6, "ωB97M(2)": 214.8, "CCSD(T)": 219.2}, {"member": "Ag(dmp) (X = dmp, 3-dimethylaminopropyl)", "ωB97M-V": 179.5, "PBE0-D3(BJ)": 164.0, "r²SCAN-D4": 168.8, "ωB97M(2)": 181.6, "CCSD(T)": 187.0}], "agreement": {"margin": 4.0, "all methods": {"on_each_member's_sign": {"agree": 35, "disagree": 0}, "on_each_pair's_order": {"agree": 518, "disagree": 16, "too_close_to_tell": 61}}, "PBE0-D3(BJ) against ωB97M-V": {"on_each_member's_sign": {"agree": 35, "disagree": 0}, "on_each_pair's_order": {"agree": 548, "disagree": 6, "too_close_to_tell": 41}, "mean_difference": -20.4, "mean_absolute_difference_as_percent_of_the_mean_size": 10.2, "mean_absolute_difference_in_changes_between_members_as_percent_of_their_mean_size": 17.8}, "r²SCAN-D4 against ωB97M-V": {"on_each_member's_sign": {"agree": 35, "disagree": 0}, "on_each_pair's_order": {"agree": 544, "disagree": 7, "too_close_to_tell": 44}, "mean_difference": -14.2, "mean_absolute_difference_as_percent_of_the_mean_size": 7.1, "mean_absolute_difference_in_changes_between_members_as_percent_of_their_mean_size": 19.0}, "ωB97M(2) against ωB97M-V": {"on_each_member's_sign": {"agree": 35, "disagree": 0}, "on_each_pair's_order": {"agree": 559, "disagree": 1, "too_close_to_tell": 35}, "mean_difference": -0.577, "mean_absolute_difference_as_percent_of_the_mean_size": 1.7, "mean_absolute_difference_in_changes_between_members_as_percent_of_their_mean_size": 8.2}, "CCSD(T) against ωB97M-V": {"on_each_member's_sign": {"agree": 35, "disagree": 0}, "on_each_pair's_order": {"agree": 551, "disagree": 3, "too_close_to_tell": 41}, "mean_difference": 0.517, "mean_absolute_difference_as_percent_of_the_mean_size": 3.6, "mean_absolute_difference_in_changes_between_members_as_percent_of_their_mean_size": 16.2}}}, {"quantity": "the length of the bond that breaks, in Å", "methods_and_checks": ["Relaxed in PBE0-D3(BJ), in the DFT code. On 33 measured gas-phase bond lengths, PBE0-D3(BJ) is off by a mean of 0.009 Å (0.5%), and passes the marks that were set beforehand."], "members": [{"member": "AgH (X = H)", "PBE0-D3(BJ)": 1.624}, {"member": "AgMe (X = Me)", "PBE0-D3(BJ)": 2.091}, {"member": "AgEt (X = Et)", "PBE0-D3(BJ)": 2.109}, {"member": "AgCl (X = Cl)", "PBE0-D3(BJ)": 2.289}, {"member": "AgBr (X = Br)", "PBE0-D3(BJ)": 2.406}, {"member": "AgI (X = I)", "PBE0-D3(BJ)": 2.561}, {"member": "Ag(NH2) (X = NH2, amido)", "PBE0-D3(BJ)": 2.05}, {"member": "Ag(NMe2) (X = NMe2, dimethylamido)", "PBE0-D3(BJ)": 2.063}, {"member": "Ag(NEtMe) (X = NEtMe, ethylmethylamido)", "PBE0-D3(BJ)": 2.069}, {"member": "Ag(NEt2) (X = NEt2, diethylamido)", "PBE0-D3(BJ)": 2.076}, {"member": "Ag(OH) (X = OH, hydroxo)", "PBE0-D3(BJ)": 2.013}, {"member": "Ag(OMe) (X = OMe, methoxo)", "PBE0-D3(BJ)": 2.019}, {"member": "Ag(OEt) (X = OEt, ethoxo)", "PBE0-D3(BJ)": 2.028}, {"member": "Ag(OtBu) (X = OtBu, tert-butoxo)", "PBE0-D3(BJ)": 2.029}]}]}